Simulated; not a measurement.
{"material": "amorphous Er₂Si₂O₇ on 4H-SiC", "family": "amorphous insulators on GaN and silicon carbide", "design": {"channel": "4H-SiC", "host": "Er", "guest": "Si", "share": 0.5, "nitrogen": 0}, "what": "one periodic stack of amorphous Er₂Si₂O₇ and 4H-SiC(0001), with two interfaces", "formula": "Er18C120H24O75Si138", "method": "Quenched from the melt with the learned potential PET-MAD, and partly relaxed in r²SCAN (our DFT code) with the channel's inner planes held. The barriers use this stack's line-up, HSE06 edges for the channel, and dielectric-dependent PBE0 edges for the vibrating glass. The channel is two mirrored halves, whose backs are capped with hydrogen and face each other across a gap.", "check_against_measurements": {"summary": "Barriers for holes were compared with 18 photoemission values from three groups, mostly of simple oxides on GaN. A change of insulator within one group's values was 0.63 eV off, against 1.03 eV for predicting no change, but among the metal oxides alone it was hardly better than predicting no change. Barriers for electrons failed the same check (1.6 eV off, no better than no change), and oxynitrides, the interface's own dipole and the other properties are unchecked.", "properties": {"barrier for holes": {"bar": "missed, with an error in a change of 0.63 eV, where 0.5 was allowed and predicting no change gives 1.03", "least_change_taken_as_resolved": "0.65 eV"}}, "failed": {"barrier for electrons": "an error in a change of 1.63 eV, against a bar of 0.50 and 1.60 for predicting no change"}}, "known_limit": "Against 12 measured cases on GaN and SiC, ten of this method's conduction edges were within about 0.8 eV, as often high as low. MgO's was about 3 eV too low, and that of an oxide of Al and Ti 1.5 eV too high. So a change in the barrier for electrons between insulators was no better than predicting none. Where our DFT code holds a lanthanide's 4f shell in the core, it uses pslibrary's PAW files with an added f projector. That projector was set by agreement with VASP, so a repeat in VASP isn't wholly independent.", "caveats": ["The learned potential treated Er as Y. DFT has Er with its 4f shell in the core, so the edges leave out any 4f levels.", "By our own rule, a cell is partly crystallised if its cations' strongest Bragg peak is over half a perfect crystal's. Glassy ones have 0.15 to 0.4 of it, and some lie between.", "The hybrid's gaps of these glasses can miss those of real films by about 2 eV either way. Silica's is 9.9 eV against a measured 8.9 (Afanas'ev and Stesmans, 2000), and MgO's barriers on GaN are 2.3 eV for holes and 0.1 for electrons, against a measured 1.2 and 2.8 (Supardan and colleagues, 2019)."], "against_photoemission": "This very pair wasn't compared. In the check's SiO₂ on 4H-SiC, the insulator's conduction edge over the channel's valence edge is 0.13 eV above one group's measured value, and the barrier for holes is 0.88 eV above one group's measured value. This design may miss by another amount.", "quench_ps": 13.8, "partly_crystallised": false, "strongest_bragg_peak_of_the_cations": 0.244, "barriers_ev": {"electrons": 2.128, "holes": 2.036}, "r2scan_gap_at_one_k_point_ev": 3.052, "largest_force_left_ev_angstrom": 0.144, "structure_from_learned_potential": {"lattice_angstrom": [[9.228, 5.328, 0.0], [-9.228, 5.328, 0.0], [0.0, 0.0, 44.426]], "sites_fractional": [["Si", 0.001, 0.4999, 0.6153], ["Si", 0.1663, 0.8294, 0.6178], ["Si", 0.0048, 0.0077, 0.6191], ["Si", 0.1638, 0.3285, 0.6179], ["Si", 0.3318, 0.665, 0.6143], ["Si", 0.337, 0.1695, 0.616], ["Si", 0.4987, 0.5002, 0.615], ["Si", 0.6676, 0.8338, 0.617], ["Si", 0.5025, 0.9959, 0.6186], ["Si", 0.6637, 0.3358, 0.6158], ["Si", 0.8355, 0.6686, 0.6187], ["Si", 0.8333, 0.1743, 0.6161], ["C", 0.1659, 0.6676, 0.6011], ["C", 0.3347, 0.998, 0.6051], ["C", 0.1685, 0.1663, 0.6028], ["C", 0.3301, 0.497, 0.6026], ["C", 0.5013, 0.8326, 0.6024], ["C", 0.4993, 0.3344, 0.6006], ["C", 0.6684, 0.6682, 0.6033], ["C", 0.8358, 0.0039, 0.6044], ["C", 0.6627, 0.1662, 0.603], ["C", 0.8336, 0.5008, 0.6032], ["C", 0.0028, 0.838, 0.6047], ["C", 0.002, 0.3345, 0.602], ["Si", 0.1662, 0.6671, 0.5594], ["Si", 0.3336, 0.9993, 0.5609], ["Si", 0.1667, 0.1664, 0.5603], ["Si", 0.3322, 0.4988, 0.56], ["Si", 0.5005, 0.8336, 0.56], ["Si", 0.4998, 0.3334, 0.5592], ["Si", 0.6672, 0.6671, 0.5604], ["Si", 0.8342, 0.0007, 0.5608], ["Si", 0.6654, 0.1662, 0.5603], ["Si", 0.8332, 0.5003, 0.5604], ["Si", 0.0008, 0.8346, 0.5611], ["Si", 0.0006, 0.3336, 0.5599], ["C", 0.1667, 0.5, 0.5461], ["C", 0.3333, 0.8333, 0.5461], ["C", 0.1667, 1.0, 0.5461], ["C", 0.3333, 0.3333, 0.5461], ["C", 0.5, 0.6667, 0.5461], ["C", 0.5, 0.1667, 0.5461], ["C", 0.6667, 0.5, 0.5461], ["C", 0.8333, 0.8333, 0.5461], ["C", 0.6667, 1.0, 0.5461], ["C", 0.8333, 0.3333, 0.5461], ["C", 0.0, 0.6667, 0.5461], ["C", 0.0, 0.1667, 0.5461], ["Si", 0.1667, 0.5, 0.5035], ["Si", 0.3333, 0.8333, 0.5035], ["Si", 0.1667, 1.0, 0.5035], ["Si", 0.3333, 0.3333, 0.5035], ["Si", 0.5, 0.6667, 0.5035], ["Si", 0.5, 0.1667, 0.5035], ["Si", 0.6667, 0.5, 0.5035], ["Si", 0.8333, 0.8333, 0.5035], ["Si", 0.6667, 1.0, 0.5035], ["Si", 0.8333, 0.3333, 0.5035], ["Si", 0.0, 0.6667, 0.5035], ["Si", 0.0, 0.1667, 0.5035], ["C", 0.1667, 0.6667, 0.4893], ["C", 0.3333, 0.0, 0.4893], ["C", 0.1667, 0.1667, 0.4893], ["C", 0.3333, 0.5, 0.4893], ["C", 0.5, 0.8333, 0.4893], ["C", 0.5, 0.3333, 0.4893], ["C", 0.6667, 0.6667, 0.4893], ["C", 0.8333, 0.0, 0.4893], ["C", 0.6667, 0.1667, 0.4893], ["C", 0.8333, 0.5, 0.4893], ["C", 0.0, 0.8333, 0.4893], ["C", 0.0, 0.3333, 0.4893], ["Si", 0.1667, 0.6667, 0.4468], ["Si", 0.3333, 0.0, 0.4468], ["Si", 0.1667, 0.1667, 0.4468], ["Si", 0.3333, 0.5, 0.4468], ["Si", 0.5, 0.8333, 0.4468], ["Si", 0.5, 0.3333, 0.4468], ["Si", 0.6667, 0.6667, 0.4468], ["Si", 0.8333, 0.0, 0.4468], ["Si", 0.6667, 0.1667, 0.4468], ["Si", 0.8333, 0.5, 0.4468], ["Si", 0.0, 0.8333, 0.4468], ["Si", 0.0, 0.3333, 0.4468], ["C", 1.0, 0.5, 0.4328], ["C", 0.1667, 0.8333, 0.4328], ["C", 0.0, 0.0, 0.4328], ["C", 0.1667, 0.3333, 0.4328], ["C", 0.3333, 0.6667, 0.4328], ["C", 0.3333, 0.1667, 0.4328], ["C", 0.5, 0.5, 0.4328], ["C", 0.6667, 0.8333, 0.4328], ["C", 0.5, 1.0, 0.4328], ["C", 0.6667, 0.3333, 0.4328], ["C", 0.8333, 0.6667, 0.4328], ["C", 0.8333, 0.1667, 0.4328], ["Si", 1.0, 0.5, 0.3901], ["Si", 0.1667, 0.8333, 0.3901], ["Si", 0.0, 0.0, 0.3901], ["Si", 0.1667, 0.3333, 0.3901], ["Si", 0.3333, 0.6667, 0.3901], ["Si", 0.3333, 0.1667, 0.3901], ["Si", 0.5, 0.5, 0.3901], ["Si", 0.6667, 0.8333, 0.3901], ["Si", 0.5, 1.0, 0.3901], ["Si", 0.6667, 0.3333, 0.3901], ["Si", 0.8333, 0.6667, 0.3901], ["Si", 0.8333, 0.1667, 0.3901], ["C", 0.1667, 0.6667, 0.3759], ["C", 0.3333, 0.0, 0.3759], ["C", 0.1667, 0.1667, 0.3759], ["C", 0.3333, 0.5, 0.3759], ["C", 0.5, 0.8333, 0.3759], ["C", 0.5, 0.3333, 0.3759], ["C", 0.6667, 0.6667, 0.3759], ["C", 0.8333, 0.0, 0.3759], ["C", 0.6667, 0.1667, 0.3759], ["C", 0.8333, 0.5, 0.3759], ["C", 0.0, 0.8333, 0.3759], ["C", 0.0, 0.3333, 0.3759], ["H", 0.1667, 0.6667, 0.3519], ["H", 0.3333, 0.0, 0.3519], ["H", 0.1667, 0.1667, 0.3519], ["H", 0.3333, 0.5, 0.3519], ["H", 0.5, 0.8333, 0.3519], ["H", 0.5, 0.3333, 0.3519], ["H", 0.6667, 0.6667, 0.3519], ["H", 0.8333, 0.0, 0.3519], ["H", 0.6667, 0.1667, 0.3519], ["H", 0.8333, 0.5, 0.3519], ["H", 0.0, 0.8333, 0.3519], ["H", 0.0, 0.3333, 0.3519], ["Si", 0.9937, 0.4979, 0.9973], ["Si", 0.1671, 0.8414, 0.9984], ["Si", 0.0002, 0.0061, 0.9988], ["Si", 0.1693, 0.341, 0.9977], ["Si", 0.3336, 0.6734, 0.9972], ["Si", 0.3349, 0.1701, 0.0], ["Si", 0.4974, 0.5011, 0.0002], ["Si", 0.6657, 0.8378, 0.0011], ["Si", 0.5003, 0.0029, 0.0025], ["Si", 0.6655, 0.3389, 0.0025], ["Si", 0.8362, 0.6721, 0.999], ["Si", 0.8317, 0.167, 0.0016], ["C", 0.1637, 0.6685, 0.0113], ["C", 0.3344, 0.0042, 0.0142], ["C", 0.1689, 0.1727, 0.0127], ["C", 0.3339, 0.5063, 0.0129], ["C", 0.4981, 0.8352, 0.0148], ["C", 0.4982, 0.3365, 0.0153], ["C", 0.6661, 0.669, 0.0126], ["C", 0.8329, 0.0024, 0.0149], ["C", 0.6672, 0.1713, 0.0148], ["C", 0.8336, 0.5043, 0.0141], ["C", 0.0003, 0.8384, 0.0136], ["C", 0.9998, 0.3348, 0.0129], ["Si", 0.1659, 0.6667, 0.0553], ["Si", 0.333, 0.0005, 0.0569], ["Si", 0.1671, 0.1679, 0.056], ["Si", 0.3332, 0.5012, 0.0561], ["Si", 0.499, 0.8329, 0.057], ["Si", 0.4992, 0.3339, 0.0574], ["Si", 0.6666, 0.667, 0.0563], ["Si", 0.8336, 0.0004, 0.0571], ["Si", 0.667, 0.1674, 0.0574], ["Si", 0.8342, 0.5014, 0.0566], ["Si", 0.0001, 0.8341, 0.0562], ["Si", 0.0004, 0.3338, 0.0562], ["C", 0.1667, 0.5, 0.0707], ["C", 0.3333, 0.8333, 0.0707], ["C", 0.1667, 1.0, 0.0707], ["C", 0.3333, 0.3333, 0.0707], ["C", 0.5, 0.6667, 0.0707], ["C", 0.5, 0.1667, 0.0707], ["C", 0.6667, 0.5, 0.0707], ["C", 0.8333, 0.8333, 0.0707], ["C", 0.6667, 1.0, 0.0707], ["C", 0.8333, 0.3333, 0.0707], ["C", 0.0, 0.6667, 0.0707], ["C", 0.0, 0.1667, 0.0707], ["Si", 0.1667, 0.5, 0.1133], ["Si", 0.3333, 0.8333, 0.1133], ["Si", 0.1667, 1.0, 0.1133], ["Si", 0.3333, 0.3333, 0.1133], ["Si", 0.5, 0.6667, 0.1133], ["Si", 0.5, 0.1667, 0.1133], ["Si", 0.6667, 0.5, 0.1133], ["Si", 0.8333, 0.8333, 0.1133], ["Si", 0.6667, 1.0, 0.1133], ["Si", 0.8333, 0.3333, 0.1133], ["Si", 0.0, 0.6667, 0.1133], ["Si", 0.0, 0.1667, 0.1133], ["C", 0.1667, 0.6667, 0.1275], ["C", 0.3333, 0.0, 0.1275], ["C", 0.1667, 0.1667, 0.1275], ["C", 0.3333, 0.5, 0.1275], ["C", 0.5, 0.8333, 0.1275], ["C", 0.5, 0.3333, 0.1275], ["C", 0.6667, 0.6667, 0.1275], ["C", 0.8333, 0.0, 0.1275], ["C", 0.6667, 0.1667, 0.1275], ["C", 0.8333, 0.5, 0.1275], ["C", 0.0, 0.8333, 0.1275], ["C", 0.0, 0.3333, 0.1275], ["Si", 0.1667, 0.6667, 0.17], ["Si", 0.3333, 0.0, 0.17], ["Si", 0.1667, 0.1667, 0.17], ["Si", 0.3333, 0.5, 0.17], ["Si", 0.5, 0.8333, 0.17], ["Si", 0.5, 0.3333, 0.17], ["Si", 0.6667, 0.6667, 0.17], ["Si", 0.8333, 0.0, 0.17], ["Si", 0.6667, 0.1667, 0.17], ["Si", 0.8333, 0.5, 0.17], ["Si", 0.0, 0.8333, 0.17], ["Si", 0.0, 0.3333, 0.17], ["C", 1.0, 0.5, 0.1841], ["C", 0.1667, 0.8333, 0.1841], ["C", 0.0, 0.0, 0.1841], ["C", 0.1667, 0.3333, 0.1841], ["C", 0.3333, 0.6667, 0.1841], ["C", 0.3333, 0.1667, 0.1841], ["C", 0.5, 0.5, 0.1841], ["C", 0.6667, 0.8333, 0.1841], ["C", 0.5, 1.0, 0.1841], ["C", 0.6667, 0.3333, 0.1841], ["C", 0.8333, 0.6667, 0.1841], ["C", 0.8333, 0.1667, 0.1841], ["Si", 1.0, 0.5, 0.2267], ["Si", 0.1667, 0.8333, 0.2267], ["Si", 0.0, 0.0, 0.2267], ["Si", 0.1667, 0.3333, 0.2267], ["Si", 0.3333, 0.6667, 0.2267], ["Si", 0.3333, 0.1667, 0.2267], ["Si", 0.5, 0.5, 0.2267], ["Si", 0.6667, 0.8333, 0.2267], ["Si", 0.5, 1.0, 0.2267], ["Si", 0.6667, 0.3333, 0.2267], ["Si", 0.8333, 0.6667, 0.2267], ["Si", 0.8333, 0.1667, 0.2267], ["C", 0.1667, 0.6667, 0.2409], ["C", 0.3333, 0.0, 0.2409], ["C", 0.1667, 0.1667, 0.2409], ["C", 0.3333, 0.5, 0.2409], ["C", 0.5, 0.8333, 0.2409], ["C", 0.5, 0.3333, 0.2409], ["C", 0.6667, 0.6667, 0.2409], ["C", 0.8333, 0.0, 0.2409], ["C", 0.6667, 0.1667, 0.2409], ["C", 0.8333, 0.5, 0.2409], ["C", 0.0, 0.8333, 0.2409], ["C", 0.0, 0.3333, 0.2409], ["H", 0.1667, 0.6667, 0.265], ["H", 0.3333, 0.0, 0.265], ["H", 0.1667, 0.1667, 0.265], ["H", 0.3333, 0.5, 0.265], ["H", 0.5, 0.8333, 0.265], ["H", 0.5, 0.3333, 0.265], ["H", 0.6667, 0.6667, 0.265], ["H", 0.8333, 0.0, 0.265], ["H", 0.6667, 0.1667, 0.265], ["H", 0.8333, 0.5, 0.265], ["H", 0.0, 0.8333, 0.265], ["H", 0.0, 0.3333, 0.265], ["O", 0.8276, 0.6595, 0.8915], ["O", 0.2912, 0.3199, 0.9046], ["O", 0.5415, 0.6006, 0.8906], ["Er", 0.4439, 0.6944, 0.8408], ["Si", 0.3405, 0.8522, 0.7844], ["Si", 0.1693, 0.6467, 0.6664], ["O", 0.7661, 0.6894, 0.7161], ["O", 0.5679, 0.9256, 0.8504], ["Er", 0.4518, 0.3784, 0.864], ["Er", 0.2141, 0.9552, 0.8475], ["Si", 0.822, 0.2151, 0.688], ["O", 0.2903, 0.7227, 0.759], ["O", 0.3464, 0.6876, 0.9604], ["O", 0.4009, 0.0086, 0.8813], ["O", 0.4906, 0.4812, 0.6516], ["O", 0.1255, 0.6949, 0.8589], ["O", 0.6359, 0.0038, 0.9154], ["O", 0.315, 0.6617, 0.6508], ["O", 0.7566, 0.3882, 0.7768], ["Si", 0.3587, 0.3226, 0.7249], ["Er", 0.0672, 0.332, 0.8272], ["O", 0.5424, 0.6735, 0.7947], ["O", 0.0223, 0.5137, 0.6522], ["Er", 0.5939, 0.7112, 0.7403], ["Er", 0.7832, 0.0184, 0.8747], ["Er", 0.3338, 0.8572, 0.7212], ["O", 0.8307, 0.203, 0.6515], ["O", 0.6626, 0.8584, 0.9642], ["O", 0.3804, 0.2284, 0.7501], ["O", 0.807, 0.1458, 0.9635], ["O", 0.0126, 0.1689, 0.8933], ["O", 0.6871, 0.1711, 0.8625], ["Si", 0.7148, 0.7219, 0.8873], ["Si", 0.4992, 0.3332, 0.9485], ["Er", 0.9924, 0.8624, 0.9306], ["O", 0.1476, 0.3017, 0.6539], ["O", 0.6044, 0.5192, 0.7596], ["O", 0.7551, 0.303, 0.702], ["Si", 0.0766, 0.178, 0.683], ["O", 0.1738, 0.3617, 0.9611], ["Er", 0.9006, 0.6268, 0.8414], ["O", 0.8418, 0.6724, 0.9622], ["O", 0.9954, 0.014, 0.9629], ["O", 0.165, 0.7995, 0.6559], ["O", 0.2249, 0.2277, 0.7018], ["O", 0.6922, 0.4193, 0.8592], ["O", 0.0424, 0.4508, 0.7868], ["Si", 0.4967, 0.3429, 0.6653], ["O", 0.217, 0.9081, 0.788], ["O", 0.9066, 0.0993, 0.8313], ["O", 0.1316, 0.4876, 0.9018], ["Si", 0.0742, 0.8361, 0.7663], ["O", 0.2919, 0.465, 0.8439], ["O", 0.4957, 0.3956, 0.8123], ["O", 0.7512, 0.6393, 0.8101], ["O", 0.3598, 0.1911, 0.6529], ["O", 0.3442, 0.7264, 0.895], ["Si", 0.9314, 0.4986, 0.7731], ["O", 0.5585, 0.3612, 0.9151], ["Er", 0.9921, 0.306, 0.9302], ["O", 0.504, 0.3641, 0.7016], ["O", 0.9613, 0.468, 0.9612], ["O", 0.456, 0.0997, 0.8279], ["Si", 0.1647, 0.648, 0.8907], ["Si", 0.7844, 0.3419, 0.8675], ["Er", 0.3509, 0.5419, 0.9239], ["O", 0.6623, 0.8397, 0.654], ["O", 0.7748, 0.9296, 0.7579], ["O", 0.7113, 0.7912, 0.8543], ["Si", 0.5987, 0.9128, 0.6772], ["Si", 0.5208, 0.045, 0.8552], ["O", 0.3631, 0.1874, 0.9625], ["O", 0.9917, 0.2652, 0.6979], ["O", 0.0036, 0.9414, 0.7693], ["O", 0.9565, 0.5076, 0.7371], ["Er", 0.8075, 0.501, 0.9292], ["O", 0.3507, 0.4675, 0.7328], ["O", 0.4632, 0.9929, 0.7654], ["O", 0.3454, 0.7974, 0.8169], ["O", 0.1077, 0.7216, 0.9155], ["O", 0.8465, 0.6799, 0.6545], ["O", 0.9229, 0.411, 0.8451], ["O", 0.0274, 0.2053, 0.7578], ["O", 0.5122, 0.9766, 0.656], ["Er", 0.8348, 0.8873, 0.8101], ["O", 0.7924, 0.8626, 0.9087], ["O", 0.1821, 0.8744, 0.9626], ["O", 0.1869, 0.6407, 0.7014], ["O", 0.1522, 0.0159, 0.8997], ["Er", 0.9557, 0.8246, 0.6915], ["O", 0.9742, 0.0258, 0.7114], ["Si", 0.5933, 0.5494, 0.7953], ["Er", 0.7331, 0.4689, 0.7258], ["Er", 0.3463, 0.8951, 0.9266], ["O", 0.5007, 0.8051, 0.7038], ["O", 0.489, 0.4756, 0.9621], ["Er", 0.1261, 0.4394, 0.7384], ["O", 0.5193, 0.0045, 0.9649], ["O", 0.017, 0.0285, 0.6575], ["O", 0.9962, 0.8578, 0.8339], ["O", 0.1132, 0.8403, 0.7306], ["O", 0.6473, 0.3449, 0.9653], ["O", 0.231, 0.178, 0.8548], ["O", 0.8393, 0.3519, 0.9021], ["Er", 0.5177, 0.2229, 0.785], ["Si", 0.944, 0.0384, 0.7478], ["O", 0.6409, 0.3446, 0.6523], ["Si", 0.1666, 0.1694, 0.8892], ["Si", 0.6619, 0.9984, 0.9499], ["O", 0.9789, 0.6707, 0.7814], ["O", 0.7243, 0.0437, 0.6963]]}, "structure_after_r2scan": {"lattice_angstrom": [[9.228, 5.328, 0.0], [-9.228, 5.328, 0.0], [0.0, 0.0, 44.426]], "sites_fractional": [["Si", 0.0013, 0.4971, 0.6155], ["Si", 0.166, 0.8266, 0.618], ["Si", 0.0049, 0.0043, 0.6191], ["Si", 0.1659, 0.327, 0.6178], ["Si", 0.3323, 0.663, 0.6146], ["Si", 0.3379, 0.167, 0.6163], ["Si", 0.5, 0.498, 0.6157], ["Si", 0.6666, 0.8299, 0.6171], ["Si", 0.5031, 0.9927, 0.6192], ["Si", 0.6654, 0.3337, 0.6162], ["Si", 0.8357, 0.6669, 0.619], ["Si", 0.834, 0.1703, 0.6164], ["C", 0.1663, 0.6652, 0.6012], ["C", 0.3353, 0.9958, 0.6055], ["C", 0.1694, 0.1643, 0.6029], ["C", 0.3319, 0.4957, 0.603], ["C", 0.5011, 0.8302, 0.6024], ["C", 0.5005, 0.3325, 0.6009], ["C", 0.6684, 0.6654, 0.6034], ["C", 0.8354, 0.0004, 0.6045], ["C", 0.664, 0.1641, 0.6035], ["C", 0.8344, 0.4991, 0.6034], ["C", 0.0032, 0.8358, 0.6047], ["C", 0.0024, 0.3317, 0.6023], ["Si", 0.1663, 0.6667, 0.5596], ["Si", 0.3337, 0.9988, 0.5611], ["Si", 0.1669, 0.166, 0.5604], ["Si", 0.3326, 0.4986, 0.5602], ["Si", 0.5004, 0.8332, 0.5601], ["Si", 0.5, 0.3332, 0.5595], ["Si", 0.6671, 0.6664, 0.5606], ["Si", 0.8341, 1.0, 0.5609], ["Si", 0.6654, 0.1658, 0.5606], ["Si", 0.8333, 0.5, 0.5605], ["Si", 0.0009, 0.8343, 0.5612], ["Si", 0.0007, 0.3331, 0.5601], ["C", 0.1667, 0.5, 0.5461], ["C", 0.3333, 0.8333, 0.5461], ["C", 0.1667, 1.0, 0.5461], ["C", 0.3333, 0.3333, 0.5461], ["C", 0.5, 0.6667, 0.5461], ["C", 0.5, 0.1667, 0.5461], ["C", 0.6667, 0.5, 0.5461], ["C", 0.8333, 0.8333, 0.5461], ["C", 0.6667, 1.0, 0.5461], ["C", 0.8333, 0.3333, 0.5461], ["C", 0.0, 0.6667, 0.5461], ["C", 0.0, 0.1667, 0.5461], ["Si", 0.1667, 0.5, 0.5035], ["Si", 0.3333, 0.8333, 0.5035], ["Si", 0.1667, 1.0, 0.5035], ["Si", 0.3333, 0.3333, 0.5035], ["Si", 0.5, 0.6667, 0.5035], ["Si", 0.5, 0.1667, 0.5035], ["Si", 0.6667, 0.5, 0.5035], ["Si", 0.8333, 0.8333, 0.5035], ["Si", 0.6667, 1.0, 0.5035], ["Si", 0.8333, 0.3333, 0.5035], ["Si", 0.0, 0.6667, 0.5035], ["Si", 0.0, 0.1667, 0.5035], ["C", 0.1667, 0.6667, 0.4893], ["C", 0.3333, 0.0, 0.4893], ["C", 0.1667, 0.1667, 0.4893], ["C", 0.3333, 0.5, 0.4893], ["C", 0.5, 0.8333, 0.4893], ["C", 0.5, 0.3333, 0.4893], ["C", 0.6667, 0.6667, 0.4893], ["C", 0.8333, 0.0, 0.4893], ["C", 0.6667, 0.1667, 0.4893], ["C", 0.8333, 0.5, 0.4893], ["C", 0.0, 0.8333, 0.4893], ["C", 0.0, 0.3333, 0.4893], ["Si", 0.1667, 0.6667, 0.4468], ["Si", 0.3333, 0.0, 0.4468], ["Si", 0.1667, 0.1667, 0.4468], ["Si", 0.3333, 0.5, 0.4468], ["Si", 0.5, 0.8333, 0.4468], ["Si", 0.5, 0.3333, 0.4468], ["Si", 0.6667, 0.6667, 0.4468], ["Si", 0.8333, 0.0, 0.4468], ["Si", 0.6667, 0.1667, 0.4468], ["Si", 0.8333, 0.5, 0.4468], ["Si", 0.0, 0.8333, 0.4468], ["Si", 0.0, 0.3333, 0.4468], ["C", 1.0, 0.5, 0.4328], ["C", 0.1667, 0.8333, 0.4328], ["C", 0.0, 0.0, 0.4328], ["C", 0.1667, 0.3333, 0.4328], ["C", 0.3333, 0.6667, 0.4328], ["C", 0.3333, 0.1667, 0.4328], ["C", 0.5, 0.5, 0.4328], ["C", 0.6667, 0.8333, 0.4328], ["C", 0.5, 1.0, 0.4328], ["C", 0.6667, 0.3333, 0.4328], ["C", 0.8333, 0.6667, 0.4328], ["C", 0.8333, 0.1667, 0.4328], ["Si", 1.0, 0.5, 0.3901], ["Si", 0.1667, 0.8333, 0.3901], ["Si", 0.0, 0.0, 0.3901], ["Si", 0.1667, 0.3333, 0.3901], ["Si", 0.3333, 0.6667, 0.3901], ["Si", 0.3333, 0.1667, 0.3901], ["Si", 0.5, 0.5, 0.3901], ["Si", 0.6667, 0.8333, 0.3901], ["Si", 0.5, 1.0, 0.3901], ["Si", 0.6667, 0.3333, 0.3901], ["Si", 0.8333, 0.6667, 0.3901], ["Si", 0.8333, 0.1667, 0.3901], ["C", 0.1667, 0.6667, 0.3759], ["C", 0.3333, 0.0, 0.3759], ["C", 0.1667, 0.1667, 0.3759], ["C", 0.3333, 0.5, 0.3759], ["C", 0.5, 0.8333, 0.3759], ["C", 0.5, 0.3333, 0.3759], ["C", 0.6667, 0.6667, 0.3759], ["C", 0.8333, 0.0, 0.3759], ["C", 0.6667, 0.1667, 0.3759], ["C", 0.8333, 0.5, 0.3759], ["C", 0.0, 0.8333, 0.3759], ["C", 0.0, 0.3333, 0.3759], ["H", 0.1667, 0.6667, 0.3519], ["H", 0.3333, 0.0, 0.3519], ["H", 0.1667, 0.1667, 0.3519], ["H", 0.3333, 0.5, 0.3519], ["H", 0.5, 0.8333, 0.3519], ["H", 0.5, 0.3333, 0.3519], ["H", 0.6667, 0.6667, 0.3519], ["H", 0.8333, 0.0, 0.3519], ["H", 0.6667, 0.1667, 0.3519], ["H", 0.8333, 0.5, 0.3519], ["H", 0.0, 0.8333, 0.3519], ["H", 0.0, 0.3333, 0.3519], ["Si", 0.9912, 0.4935, 0.9973], ["Si", 0.164, 0.8375, 0.9989], ["Si", 0.998, 0.0023, 0.9988], ["Si", 0.1657, 0.3372, 0.9972], ["Si", 0.3318, 0.6698, 0.9975], ["Si", 0.334, 0.1679, 0.9998], ["Si", 0.4957, 0.4981, 0.9999], ["Si", 0.6654, 0.8364, 0.0009], ["Si", 0.5008, 0.0008, 0.0016], ["Si", 0.6643, 0.3366, 0.0025], ["Si", 0.8343, 0.6684, 0.9991], ["Si", 0.8322, 0.1664, 0.0033], ["C", 0.162, 0.6656, 0.0114], ["C", 0.3341, 0.0015, 0.0137], ["C", 0.1673, 0.1698, 0.0123], ["C", 0.3319, 0.5028, 0.0126], ["C", 0.4973, 0.8332, 0.0146], ["C", 0.497, 0.3344, 0.0153], ["C", 0.6646, 0.6668, 0.0124], ["C", 0.8324, 0.9999, 0.0154], ["C", 0.6652, 0.1691, 0.015], ["C", 0.8323, 0.5017, 0.0142], ["C", 0.9982, 0.8354, 0.0139], ["C", 0.9998, 0.3337, 0.0137], ["Si", 0.1653, 0.6659, 0.0552], ["Si", 0.3334, 0.0001, 0.0565], ["Si", 0.1668, 0.1675, 0.0557], ["Si", 0.3328, 0.5004, 0.0558], ["Si", 0.4989, 0.8327, 0.0568], ["Si", 0.499, 0.3336, 0.0572], ["Si", 0.6662, 0.6666, 0.0561], ["Si", 0.8336, 0.9996, 0.0571], ["Si", 0.6661, 0.167, 0.0574], ["Si", 0.834, 0.5009, 0.0566], ["Si", 0.9996, 0.8335, 0.0562], ["Si", 0.0007, 0.3338, 0.0564], ["C", 0.1667, 0.5, 0.0707], ["C", 0.3333, 0.8333, 0.0707], ["C", 0.1667, 1.0, 0.0707], ["C", 0.3333, 0.3333, 0.0707], ["C", 0.5, 0.6667, 0.0707], ["C", 0.5, 0.1667, 0.0707], ["C", 0.6667, 0.5, 0.0707], ["C", 0.8333, 0.8333, 0.0707], ["C", 0.6667, 1.0, 0.0707], ["C", 0.8333, 0.3333, 0.0707], ["C", 0.0, 0.6667, 0.0707], ["C", 0.0, 0.1667, 0.0707], ["Si", 0.1667, 0.5, 0.1133], ["Si", 0.3333, 0.8333, 0.1133], ["Si", 0.1667, 1.0, 0.1133], ["Si", 0.3333, 0.3333, 0.1133], ["Si", 0.5, 0.6667, 0.1133], ["Si", 0.5, 0.1667, 0.1133], ["Si", 0.6667, 0.5, 0.1133], ["Si", 0.8333, 0.8333, 0.1133], ["Si", 0.6667, 1.0, 0.1133], ["Si", 0.8333, 0.3333, 0.1133], ["Si", 0.0, 0.6667, 0.1133], ["Si", 0.0, 0.1667, 0.1133], ["C", 0.1667, 0.6667, 0.1275], ["C", 0.3333, 0.0, 0.1275], ["C", 0.1667, 0.1667, 0.1275], ["C", 0.3333, 0.5, 0.1275], ["C", 0.5, 0.8333, 0.1275], ["C", 0.5, 0.3333, 0.1275], ["C", 0.6667, 0.6667, 0.1275], ["C", 0.8333, 0.0, 0.1275], ["C", 0.6667, 0.1667, 0.1275], ["C", 0.8333, 0.5, 0.1275], ["C", 0.0, 0.8333, 0.1275], ["C", 0.0, 0.3333, 0.1275], ["Si", 0.1667, 0.6667, 0.17], ["Si", 0.3333, 0.0, 0.17], ["Si", 0.1667, 0.1667, 0.17], ["Si", 0.3333, 0.5, 0.17], ["Si", 0.5, 0.8333, 0.17], ["Si", 0.5, 0.3333, 0.17], ["Si", 0.6667, 0.6667, 0.17], ["Si", 0.8333, 0.0, 0.17], ["Si", 0.6667, 0.1667, 0.17], ["Si", 0.8333, 0.5, 0.17], ["Si", 0.0, 0.8333, 0.17], ["Si", 0.0, 0.3333, 0.17], ["C", 1.0, 0.5, 0.1841], ["C", 0.1667, 0.8333, 0.1841], ["C", 0.0, 0.0, 0.1841], ["C", 0.1667, 0.3333, 0.1841], ["C", 0.3333, 0.6667, 0.1841], ["C", 0.3333, 0.1667, 0.1841], ["C", 0.5, 0.5, 0.1841], ["C", 0.6667, 0.8333, 0.1841], ["C", 0.5, 1.0, 0.1841], ["C", 0.6667, 0.3333, 0.1841], ["C", 0.8333, 0.6667, 0.1841], ["C", 0.8333, 0.1667, 0.1841], ["Si", 1.0, 0.5, 0.2267], ["Si", 0.1667, 0.8333, 0.2267], ["Si", 0.0, 0.0, 0.2267], ["Si", 0.1667, 0.3333, 0.2267], ["Si", 0.3333, 0.6667, 0.2267], ["Si", 0.3333, 0.1667, 0.2267], ["Si", 0.5, 0.5, 0.2267], ["Si", 0.6667, 0.8333, 0.2267], ["Si", 0.5, 1.0, 0.2267], ["Si", 0.6667, 0.3333, 0.2267], ["Si", 0.8333, 0.6667, 0.2267], ["Si", 0.8333, 0.1667, 0.2267], ["C", 0.1667, 0.6667, 0.2409], ["C", 0.3333, 0.0, 0.2409], ["C", 0.1667, 0.1667, 0.2409], ["C", 0.3333, 0.5, 0.2409], ["C", 0.5, 0.8333, 0.2409], ["C", 0.5, 0.3333, 0.2409], ["C", 0.6667, 0.6667, 0.2409], ["C", 0.8333, 0.0, 0.2409], ["C", 0.6667, 0.1667, 0.2409], ["C", 0.8333, 0.5, 0.2409], ["C", 0.0, 0.8333, 0.2409], ["C", 0.0, 0.3333, 0.2409], ["H", 0.1667, 0.6667, 0.265], ["H", 0.3333, 0.0, 0.265], ["H", 0.1667, 0.1667, 0.265], ["H", 0.3333, 0.5, 0.265], ["H", 0.5, 0.8333, 0.265], ["H", 0.5, 0.3333, 0.265], ["H", 0.6667, 0.6667, 0.265], ["H", 0.8333, 0.0, 0.265], ["H", 0.6667, 0.1667, 0.265], ["H", 0.8333, 0.5, 0.265], ["H", 0.0, 0.8333, 0.265], ["H", 0.0, 0.3333, 0.265], ["O", 0.8223, 0.6433, 0.8914], ["O", 0.2889, 0.3047, 0.9062], ["O", 0.5358, 0.5886, 0.8906], ["Er", 0.4551, 0.6759, 0.8406], ["Si", 0.3368, 0.8255, 0.787], ["Si", 0.1685, 0.6428, 0.6667], ["O", 0.7712, 0.6613, 0.7176], ["O", 0.5529, 0.8963, 0.8586], ["Er", 0.4486, 0.3655, 0.8652], ["Er", 0.2069, 0.9401, 0.852], ["Si", 0.8227, 0.1973, 0.6884], ["O", 0.2876, 0.6981, 0.7612], ["O", 0.3418, 0.6819, 0.9606], ["O", 0.3967, 0.9934, 0.887], ["O", 0.4939, 0.4774, 0.6526], ["O", 0.1217, 0.6848, 0.8611], ["O", 0.6977, 0.0438, 0.9162], ["O", 0.3146, 0.6591, 0.6512], ["O", 0.7501, 0.3559, 0.7789], ["Si", 0.359, 0.2991, 0.726], ["Er", 0.0663, 0.3142, 0.832], ["O", 0.5388, 0.6474, 0.7951], ["O", 0.0228, 0.5085, 0.6523], ["Er", 0.5985, 0.6857, 0.7409], ["Er", 0.7829, 0.0023, 0.8741], ["Er", 0.3295, 0.8295, 0.7244], ["O", 0.8358, 0.1928, 0.6521], ["O", 0.665, 0.8599, 0.9641], ["O", 0.387, 0.2065, 0.7508], ["O", 0.8123, 0.1484, 0.9661], ["O", 0.012, 0.163, 0.8923], ["O", 0.6821, 0.152, 0.8622], ["Si", 0.7104, 0.7061, 0.8873], ["Si", 0.4986, 0.33, 0.948], ["Er", 0.9822, 0.8504, 0.9313], ["O", 0.1566, 0.3022, 0.6542], ["O", 0.6075, 0.4981, 0.7607], ["O", 0.7566, 0.2865, 0.7022], ["Si", 0.0868, 0.1736, 0.6811], ["O", 0.1632, 0.354, 0.9605], ["Er", 0.8982, 0.6093, 0.8425], ["O", 0.8394, 0.6653, 0.9623], ["O", 0.9899, 0.003, 0.9627], ["O", 0.1617, 0.7939, 0.656], ["O", 0.2222, 0.2062, 0.7028], ["O", 0.687, 0.4023, 0.8589], ["O", 0.0368, 0.4123, 0.7896], ["Si", 0.5002, 0.3386, 0.6659], ["O", 0.2076, 0.8716, 0.7915], ["O", 0.9067, 0.0811, 0.832], ["O", 0.1219, 0.4679, 0.9022], ["Si", 0.0684, 0.8019, 0.7688], ["O", 0.2972, 0.4508, 0.8469], ["O", 0.4941, 0.3724, 0.8134], ["O", 0.7493, 0.6203, 0.8118], ["O", 0.3618, 0.1883, 0.6532], ["O", 0.3309, 0.7088, 0.8995], ["Si", 0.9265, 0.4619, 0.7758], ["O", 0.561, 0.3605, 0.9149], ["Er", 0.974, 0.2857, 0.9295], ["O", 0.505, 0.3506, 0.7025], ["O", 0.9558, 0.4576, 0.9614], ["O", 0.4409, 0.0667, 0.8318], ["Si", 0.1543, 0.6303, 0.8926], ["Si", 0.7767, 0.3238, 0.8679], ["Er", 0.3374, 0.5242, 0.9242], ["O", 0.6565, 0.8276, 0.654], ["O", 0.7696, 0.8956, 0.7599], ["O", 0.7106, 0.7768, 0.8542], ["Si", 0.5931, 0.8983, 0.6778], ["Si", 0.5111, 0.0213, 0.86], ["O", 0.3635, 0.1842, 0.9624], ["O", 0.9918, 0.2413, 0.6988], ["O", 0.9981, 0.908, 0.7718], ["O", 0.9539, 0.4679, 0.7399], ["Er", 0.8104, 0.4952, 0.9297], ["O", 0.3436, 0.4387, 0.7353], ["O", 0.4567, 0.9706, 0.7688], ["O", 0.3519, 0.7699, 0.8186], ["O", 0.0884, 0.6962, 0.9176], ["O", 0.8467, 0.6789, 0.6547], ["O", 0.9203, 0.3936, 0.8467], ["O", 0.0222, 0.1692, 0.7587], ["O", 0.5131, 0.9695, 0.6565], ["Er", 0.8385, 0.8684, 0.8113], ["O", 0.7885, 0.8475, 0.9086], ["O", 0.1726, 0.8655, 0.9629], ["O", 0.1807, 0.6333, 0.7016], ["O", 0.1388, 0.9991, 0.8999], ["Er", 0.9581, 0.8024, 0.6932], ["O", 0.9665, 0.9875, 0.7134], ["Si", 0.5926, 0.5261, 0.7962], ["Er", 0.735, 0.4442, 0.7284], ["Er", 0.3268, 0.8657, 0.9306], ["O", 0.4993, 0.7898, 0.7049], ["O", 0.484, 0.47, 0.9619], ["Er", 0.1146, 0.3913, 0.7419], ["O", 0.5225, 0.0009, 0.9633], ["O", 0.0208, 0.0247, 0.6577], ["O", 0.9944, 0.8394, 0.8357], ["O", 0.1094, 0.811, 0.7333], ["O", 0.647, 0.3437, 0.9653], ["O", 0.232, 0.1652, 0.8562], ["O", 0.8323, 0.3431, 0.9027], ["Er", 0.5116, 0.1936, 0.788], ["Si", 0.9386, 0.0014, 0.749], ["O", 0.6439, 0.3408, 0.6528], ["Si", 0.1634, 0.1576, 0.89], ["Si", 0.6741, 0.0051, 0.9502], ["O", 0.9722, 0.6345, 0.7838], ["O", 0.7229, 0.0271, 0.6967]]}, "definitions": "The barrier for holes is the channel's valence edge less the insulator's, and that for electrons is the insulator's conduction edge less the channel's. By our own rule, the glass's valence edge passes over one filled level for every 20 anions, which in oxides usually puts it 0.2 to 0.7 eV under the highest, and with nitrogen can put it further. Its conduction edge passes over up to as many empty levels that are spread over fewer than ten atoms.", "run_times": ["r²SCAN and HSE06 on the channel's crystal in our DFT code (8 atoms): 8 s on 16 vCPUs (Intel Xeon).", "melt, quench and vibrations of the glass with PET-MAD, 6 runs (110 atoms): 1,765 to 1,879 s each on 4 vCPUs (AMD EPYC).", "r²SCAN relaxation of the glass in our DFT code, 6 runs (110 atoms): 159 to 420 s each on 16 vCPUs (AMD EPYC, Intel Xeon).", "levels of the glass in our DFT code, once with HSE06 and twice with dielectric-dependent PBE0, 6 runs (110 atoms): 327 to 532 s each on 16 vCPUs (AMD EPYC, Intel Xeon).", "melt and quench of the insulator on the channel with PET-MAD, 10 runs (279 atoms): 1,216 to 1,776 s each on 16 vCPUs (AMD EPYC).", "r²SCAN relaxation of the stack in our DFT code, 10 runs (375 atoms): 235 to 571 s each on 16 vCPUs (AMD EPYC, Intel Xeon)."]}